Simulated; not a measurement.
{"formula": "IrAg2Zn8", "space_group": "Immm", "property": "orbital make-up of the electronic states", "method": {"name": "r²SCAN, with Löwdin's projections of the states", "program": "our DFT code", "known_error": "In our tests on 61 crystals, our DFT code and VASP agreed within 0.05 eV on a centre and 1 point on a share nine times in ten, but another choice of orbitals often changes a share by 10 to 60% of itself, and typically moves a centre by 0.1 eV, or by 0.3 for an early metal's d and 0.7 for a metal's p."}, "notes": ["Our DFT code projects the states on free atoms' orbitals, made orthogonal by Löwdin's method, and our own script averages over energy, so counts and shares are approximate.", "A shell's centre is the mean energy of the middle 80% of its filled states, over all its element's atoms, and its marks are the means around their 10% and 90% points. Its count includes its share of the bonds, so a formally empty shell has one too.", "In our tests against measurement (in arXiv:1505.05245 and arXiv:2007.11150), r²SCAN put the d states of Zn and Cd 1.6 to 3.2 eV too high.", "Energies are from the Fermi level, and states are counted down to −12 eV, or −17 for Zn 3d. A shell may have gaps between its marks, so its centre is a mean and needn't be a level. Weight in a distant band can pull a mark far out, and the centre too.", "Densities of states are of both spins, and are converged to about 5%, except beside narrow peaks and in dips. Those at the Fermi level are averaged over about 0.1 eV, so beside a steep edge they take in its tail.", "These states are calculated without spin–orbit coupling, which would split Ir 5d."], "caution": "Some of these results are doubtful; see the notes after them.", "structure": {"cell": {"a": 4.219, "b": 6.751, "c": 11.481}, "sites": [["Ir", "2a", 0, 0, 0], ["Ag", "4i", 0, 0, 0.295], ["Zn", "4h", 0, 0.2108, 0.5], ["Zn", "4j", 0.5, 0, 0.1485], ["Zn", "8l", 0, 0.2953, 0.1386]], "relaxed_in": "r²SCAN", "starting_structure": "a calculated one from the Alexandria database"}, "values": {"filled_shells": {"Ir 5d": {"electrons_per_atom": 8.6, "centre_eV": -2.83, "lower_mark_eV": -5.6, "upper_mark_eV": -1.2}, "Ag 4d": {"electrons_per_atom": 9.8, "centre_eV": -5.82, "lower_mark_eV": -7.5, "upper_mark_eV": -4.7}, "Zn 3d": {"electrons_per_atom": 10.0, "centre_eV": -7.85, "lower_mark_eV": -8.4, "upper_mark_eV": -7.1}}, "states_at_the_fermi_level_per_eV_per_atom": 0.25, "mean_states_per_eV_per_atom_in_ranges_from_the_fermi_level": {"−1.5 to 0 eV": 0.29, "−0.3 to 0 eV": 0.24, "0 to 0.3 eV": 0.25, "0 to 1.5 eV": 0.24}, "shares_at_the_fermi_level_percent": {"Ir 5d": 17, "Ag 4d": 2, "Zn 3d": 2, "the rest": 79}, "states_at_the_fermi_level_per_eV_per_atom_of_its_element": {"Ir 5d": 0.47, "Ag 4d": 0.03, "Zn 3d": 0.005}}, "ground_state": {"method": "r²SCAN", "program": "our DFT code", "energy_above_hull_meV_per_atom": 67, "magnetic_order": "none"}, "notes_on_the_results": {"notes": ["Within 1.5 eV of the Fermi level the density of states, per eV and atom and averaged over about 0.1 eV, is highest (0.38) at the lower end of that range. Within 1.5 eV of the Fermi level it is lowest (0.20) at the upper end of that range.", "The rest of the states lies in shells that aren't named, such as most elements' outer s, or in no orbital, as between the atoms. At the Fermi level it is so large that the named shells are a poor description. Most metals' empty p shells aren't projected on, so their neighbours' counts and shares take in part of that weight."]}, "run_times": {"this_property": ["Our DFT code, r²SCAN single point with density of states (11 atoms, 9×9×9 k-mesh, 17×17×17 k-mesh for the density of states): 65 s on 16 vCPUs (Intel Xeon)."]}}